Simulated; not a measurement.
{"material": "amorphous Si₉₂B₈ at 2.429 g/cm³", "family": "covalent amorphous films", "design": {"base": "Si", "second": "B", "second_percent": 8, "third": null, "third_percent": 0, "fourth": null, "fourth_percent": 0, "packing": 104}, "nominal_atomic_percent": {"B": 8.0, "Si": 92.0}, "method": "One cell of this glass, which learned potentials quenched from the melt and DFT then relaxed. One cell's values scatter about the glass's. Springs hindered gas molecules from forming while it was hot, and where there is Si they also hinder any O from bonding to C or H. The density is an input. So fast a quench leaves far more dangling bonds than a real film has, and the composition may really crystallise or unmix. VASP then calculated the cells in r²SCAN+rVV10 at one k-point, without spin. A cell counts as relaxed if no force is over 0.15 eV/Å. A learned potential proposes how the ions follow a strain or a field, and directions in which it slides are pinned. That can leave one cell's modulus a fifth too high. The moduli are Voigt's averages, an upper bound. Neighbours are counted within 0.4 Å of the sum of their covalent radii but not across four-membered rings, and their means are over the atoms other than hydrogen. The mean bond length averages each kind of bond's median, and leaves out bonds to hydrogen. The formation energy is from the elements' crystals and molecules, whose runs had their own cutoff and k-meshes, with no correction. The electrons' responses are plain r²SCAN's. The spectrum is of independent electrons on a finer mesh, with the empty bands raised by HSE06's shift. The index is at 633 nm, from ε∞ in a finite field, with that spectrum's dispersion. A defect's absorption can pull a cell's index below √ε∞.", "check_against_measurements": {"summary": "Against measurements on deposited films, at their measured densities, this method's mean error, and its root-mean-square error in a change, were: Young's modulus 15% high and 31% (9 cases, and 4 with no value); index 31% high and 76% (10 cases, and 7 with no value); dielectric constant κ 4% low and 23% (13 cases, and 1 with no value). Over amorphous materials of all sorts, they were 1% high and 2% for 50 bond lengths, and 1% high and 13% for 53 coordination numbers. The index did no better than predicting no change. No formation energy or thermal conductivity was compared.", "properties": {"Young's modulus": {"bar": "missed, with an error in a change of 31%, against a bar of 22% and 143% for predicting no change", "least_change_taken_as_resolved": "37%"}, "dielectric constant κ": {"bar": "missed, with an error in a change of 23%, against a bar of 15% and 40% for predicting no change", "least_change_taken_as_resolved": "27%"}, "mean bond length": {"bar": "missed, with an error in a change of 2.7% among films, against a bar of 2% and 22% for predicting no change", "least_change_taken_as_resolved": "4%"}, "mean coordination number": {"bar": "missed, with an error in a change of 13% (15% among films), against a bar of 10% and 69% for predicting no change", "least_change_taken_as_resolved": "17%"}}, "failed": {"refractive index": "an error in a change of 76%, against a bar of 3.5% and 18% for predicting no change"}}, "atoms_in_the_cell": {"B": 8, "Si": 92}, "density_g_per_cm3": 2.429, "youngs_modulus_gpa": 114.748, "mean_coordination": 4.02, "mean_bond_length_angstrom": 2.302, "formation_energy_ev_per_atom": 0.296, "pressure_gpa": 1.338, "bulk_modulus_gpa": 88.594, "shear_modulus_gpa": 44.679, "failures": [], "structure_from_the_learned_potential": {"cubic_cell_side_angstrom": 12.222, "positions_angstrom": {"B": [[12.086, 9.685, 12.186], [2.066, 7.467, 4.08], [0.305, 9.256, 1.61], [4.55, 4.75, 3.589], [3.758, 3.89, 0.34], [2.091, 2.449, 5.959], [2.93, 9.427, 10.813], [2.078, 3.811, 0.753]], "Si": [[1.035, 8.619, 10.907], [6.104, 5.969, 8.564], [7.004, 9.066, 1.563], [6.489, 11.314, 10.707], [9.227, 7.053, 6.117], [9.294, 1.975, 7.976], [7.958, 3.849, 7.965], [0.185, 8.549, 8.684], [3.295, 10.112, 8.959], [4.57, 0.446, 11.3], [8.149, 7.257, 8.444], [10.028, 6.822, 1.806], [11.015, 1.983, 4.707], [10.964, 2.868, 11.401], [1.719, 2.309, 2.095], [0.572, 6.828, 5.236], [3.021, 6.587, 7.943], [1.266, 10.96, 4.864], [4.691, 9.726, 4.855], [7.089, 2.121, 0.703], [8.955, 10.713, 8.374], [1.048, 3.329, 7.396], [1.108, 10.867, 2.543], [3.391, 11.171, 1.981], [1.601, 7.735, 2.11], [4.766, 2.807, 4.134], [3.77, 1.245, 2.606], [7.324, 3.971, 11.558], [0.373, 0.541, 1.347], [2.082, 3.257, 9.571], [8.732, 8.185, 10.676], [4.758, 2.128, 0.686], [2.53, 8.997, 5.238], [1.042, 5.641, 7.238], [5.893, 5.587, 4.864], [2.421, 0.461, 6.011], [10.559, 1.568, 1.076], [0.831, 3.971, 11.409], [11.905, 4.878, 4.403], [11.26, 4.951, 2.227], [6.101, 3.798, 9.527], [7.798, 7.013, 2.311], [3.963, 3.173, 6.317], [4.383, 8.23, 11.402], [10.957, 3.041, 6.804], [3.931, 4.348, 10.611], [6.032, 0.163, 7.2], [8.613, 0.37, 0.753], [9.887, 4.834, 5.713], [6.912, 9.494, 5.392], [10.068, 9.902, 11.742], [7.632, 4.063, 5.643], [10.17, 6.624, 11.744], [10.952, 8.328, 5.079], [9.94, 12.14, 4.899], [7.249, 9.291, 7.683], [2.25, 8.68, 7.503], [6.937, 12.017, 4.592], [9.543, 5.352, 8.806], [6.615, 9.066, 11.51], [2.202, 12.081, 8.293], [8.904, 11.689, 10.607], [9.458, 4.568, 11.011], [0.662, 11.497, 11.605], [5.133, 2.131, 8.066], [0.972, 2.842, 4.327], [2.962, 11.102, 11.892], [3.867, 7.56, 1.376], [6.986, 2.216, 4.427], [10.403, 1.211, 9.847], [0.066, 12.078, 9.358], [1.306, 5.33, 1.799], [11.221, 10.425, 8.088], [9.142, 9.961, 1.772], [8.613, 11.837, 2.975], [5.603, 10.608, 8.665], [11.69, 6.317, 8.748], [4.561, 5.246, 1.611], [10.109, 3.026, 2.792], [4.265, 6.514, 9.905], [4.642, 12.007, 5.298], [6.851, 5.115, 1.405], [3.458, 1.375, 9.469], [2.79, 5.685, 3.665], [11.395, 10.514, 5.77], [8.421, 0.161, 6.813], [7.81, 3.285, 2.561], [10.921, 8.722, 2.712], [4.868, 9.407, 2.536], [4.658, 5.445, 6.783], [7.441, 7.335, 4.614], [0.204, 6.304, 10.974]]}}, "structure_relaxed_by_dft": {"cubic_cell_side_angstrom": 12.222, "positions_angstrom": {"B": [[12.084, 9.769, 12.179], [2.079, 7.411, 4.027], [0.294, 9.283, 1.597], [4.56, 4.722, 3.544], [3.816, 3.755, 0.275], [2.073, 2.464, 6.032], [2.932, 9.426, 10.778], [2.233, 3.771, 0.907]], "Si": [[1.016, 8.677, 10.881], [6.176, 5.904, 8.487], [7.006, 9.065, 1.548], [6.51, 11.315, 10.644], [9.227, 7.046, 6.075], [9.203, 2.029, 8.075], [7.883, 3.942, 7.924], [0.193, 8.58, 8.656], [3.279, 10.114, 8.931], [4.614, 0.415, 11.3], [8.145, 7.253, 8.39], [9.993, 6.84, 1.796], [10.976, 2.007, 4.798], [11.034, 2.919, 11.482], [1.795, 2.296, 2.247], [0.589, 6.809, 5.269], [3.056, 6.602, 7.942], [1.223, 10.985, 4.871], [4.637, 9.759, 4.777], [7.151, 2.022, 0.717], [8.945, 10.723, 8.355], [1.011, 3.324, 7.483], [1.107, 10.882, 2.559], [3.376, 11.128, 1.953], [1.567, 7.731, 2.032], [4.822, 2.812, 4.157], [3.84, 1.159, 2.694], [7.37, 3.852, 11.532], [0.442, 0.591, 1.357], [2.1, 3.306, 9.653], [8.717, 8.202, 10.643], [4.827, 2.037, 0.742], [2.475, 9.001, 5.171], [1.079, 5.628, 7.279], [5.877, 5.615, 4.825], [2.374, 0.469, 6.049], [10.622, 1.595, 1.163], [0.892, 4.105, 11.517], [11.89, 4.885, 4.4], [11.224, 4.958, 2.209], [6.051, 3.674, 9.573], [7.748, 6.972, 2.278], [3.948, 3.187, 6.305], [4.395, 8.247, 11.365], [10.899, 3.077, 6.923], [3.998, 4.358, 10.568], [5.989, 0.141, 7.127], [8.74, 0.325, 0.759], [9.865, 4.831, 5.686], [6.839, 9.487, 5.366], [10.078, 9.953, 11.716], [7.611, 4.078, 5.589], [10.127, 6.647, 11.736], [10.979, 8.324, 5.092], [9.882, 12.148, 4.955], [7.246, 9.288, 7.655], [2.246, 8.681, 7.453], [6.923, 11.925, 4.596], [9.617, 5.317, 8.753], [6.616, 9.074, 11.486], [2.195, 12.106, 8.321], [8.943, 11.726, 10.564], [9.484, 4.566, 11.009], [0.663, 11.568, 11.601], [5.108, 2.093, 8.034], [0.946, 2.843, 4.409], [2.961, 11.093, 11.863], [3.823, 7.541, 1.301], [7.025, 2.155, 4.456], [10.435, 1.279, 9.894], [0.065, 12.116, 9.363], [1.235, 5.356, 1.802], [11.216, 10.446, 8.107], [9.149, 9.963, 1.757], [8.588, 11.857, 2.986], [5.577, 10.595, 8.609], [11.729, 6.354, 8.771], [4.479, 5.218, 1.578], [10.097, 3.046, 2.868], [4.374, 6.518, 9.874], [4.536, 12.073, 5.156], [6.81, 5.021, 1.366], [3.446, 1.388, 9.528], [2.796, 5.617, 3.72], [11.359, 10.525, 5.786], [8.385, 0.22, 6.856], [7.811, 3.23, 2.572], [10.932, 8.721, 2.717], [4.852, 9.354, 2.478], [4.657, 5.439, 6.748], [7.421, 7.358, 4.57], [0.188, 6.386, 11.022]]}}, "run_times": ["melt and quenches on learned NEPs in LAMMPS, and an anneal on PET-MAD-S 1.6, 6 runs (100 atoms): 1,949 to 3,816 s each on 4 vCPUs (AMD EPYC, Intel Xeon).", "r²SCAN+rVV10 relaxation in VASP, 6 runs (100 atoms): 294 to 1,524 s each on 16 vCPUs (AMD EPYC, Intel Xeon).", "r²SCAN response to a field in VASP, with no result, 2 runs: 31 to 55 s each on 16 vCPUs (AMD EPYC, Intel Xeon).", "r²SCAN+rVV10 elastic constants in VASP, 6 runs (100 atoms): 483 to 884 s each on 16 vCPUs (AMD EPYC, Intel Xeon).", "HSE06 levels in VASP, 4 runs (100 atoms): 59 to 107 s each on 16 vCPUs (AMD EPYC, Intel Xeon).", "r²SCAN optical spectrum in VASP, 4 runs (100 atoms): 259 to 448 s each on 16 vCPUs (AMD EPYC, Intel Xeon).", "r²SCAN response to a field in VASP, 2 runs (100 atoms): 1,039 to 2,044 s each on 16 vCPUs (AMD EPYC, Intel Xeon).", "r²SCAN+rVV10 force constants in VASP, 2 runs (100 atoms): 418 to 453 s each on 16 vCPUs (AMD EPYC)."]}